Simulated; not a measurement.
{"film": "amorphous sp²-bonded BN", "guest": "Sb", "charge": "0", "method": "Plane-wave PAW DFT in our DFT code, at Γ, in fixed periodic cells with one added atom of the guest. Many starts were proposed by a learned potential, and r²SCAN found every structure here, with a cutoff of 330 eV, coarse grids and a held total spin. Energies are single points at those structures, with a free spin and the program's search for lower electronic states, in r²SCAN, r²SCAN+rVV10 and PBEsol at 570 eV, and in HSE06 and DD-PBE0 at 510 eV. (The cutoffs are smooth, and the program's warnings quote their upper ends, 10% higher.) Another method may prefer another site, spin or path than r²SCAN's. DD-PBE0 is PBE0 with 1/ε∞ of exact exchange, here 0.27. A full shell with a wide gap was tested for a magnetic state only in r²SCAN. There is no spin–orbit coupling, and no thermal or zero-point term. A cell's highest filled and lowest empty Kohn–Sham levels are given where they lie at the guest, shifted for its images, which can put them outside the gap.", "cells": "The film is modelled by 5 periodic cells, with no surface, which were chosen from 12 for a low energy and a wide gap. Each was built from chosen groups, with no dangling bond, by Wooten, Winer and Weaire's bond switching on our own rough springs, at a chosen 2.1 g/cm³, so its chemistry is assumed, and a deposited film has more defects. The learned potential PET-MAD-S 1.6 then relaxed each, with or without a brief anneal, and kept whichever of 20 or more local disturbances lowered it, and r²SCAN+rVV10 relaxed it to zero stress. This record uses 3 of them.", "check_against_measurements": "This film and charge haven't been checked. In the method's main check, which it missed, singly charged ions' barriers in SiO₂ and As₂Se₃ were about a quarter too low. Six looser comparisons were from 56% too low to 31% too high, and four disputed or doubtful measurements were missed by factors of 2 to 9.", "known_errors": "Cells' barriers scatter by a median 21% of their mean. A missed chain leaves a barrier too high, and a missed site too low. Searched twice as hard from another seed, 11 barriers under 2.8 eV moved by a mean of 7% (37% at worst). Higher ones are usually too high: 11 moved by a mean of 12% (39% at worst), mostly downwards. The RPA, at r²SCAN's structures, differed from 113 full shells' barriers by a mean of 4%, and VASP's r²SCAN from 14 barriers by 1%. In cells four times as large, 9 barriers at charge +1 moved by a mean of 1.4%, and 3 other saddles weren't found again. Real films have rarer and deeper traps, and other defects, than a few small cells do.", "film_alone": {"atoms_in_a_cell": {"B": 66, "N": 66}, "density_g_per_cm3": 2.14, "r²SCAN_permittivity_at_Γ_as_a_median_of_three_cells": {"static": 5.74, "optical": 3.69}, "gap_at_Γ_eV": {"r²SCAN": 2.53, "r²SCAN+rVV10": 2.5, "PBEsol": 1.99, "HSE06": 3.39, "DD-PBE0": 4.33}, "flaws_summed_over_these_cells": {"B with 4 bonds": 2}}, "definitions": "A cell's barrier is the highest top on the lowest chain of hops found that takes the guest from its lowest site to a site at least 10 Å away, and counts from the lowest site. The search, in r²SCAN, pulled the guest from the low sites in many directions, ran elastic bands between some of them, converged the saddles that mattered, and relaxed to both sides of each. The other methods were run only at the first site and r²SCAN's one or two highest tops, so they can miss their own highest. It's that atom's own barrier, with no field and no other defect. The charge is the whole cell's, and the barrier has no correction for its images. The film's strain energy is that of its atoms as they stand, with the guest taken away, over the untouched film. Its lasting change compares the last site with the first, each emptied and relaxed. Two of the film's atoms count as bonded up to 0.33 Å over their covalent radii's sum, unless both are Si, Ge, B or P and they share two or more N, O or C neighbours. A bond is listed as broken or made only if their distance also changes by over 0.5 Å, and a metal's contacts with metals, Si or Ge aren't listed.", "this_charge's_mean_energy_over_the_stablest_at_mid-gap_eV": {"r²SCAN": 0.0, "HSE06": 0.0}, "methods_spread_percent_of_r²SCAN's": 15, "methods_agree_on_the_cells'_order": false, "by_cell": {"cell 1": {"search": "7 paths that a learned potential proposed, 195 pulls (44 of them drawing together atoms of the film that had lost a bond) and 5 bands met 101 sites and 33 converged saddles, in 13,945 force calls, of which the last 7,423 gained little or nothing.", "r²SCAN": {"lowest_site": {"film's_bonds_changed": {"broken": {"B–N": 2}, "made": {"B–N": 2}}, "neighbours_Å": "N 2.08, B 2.21", "guest's_Bader_charge_e": 0.65, "cell's_moment_μB": 1.0, "guest's_Hirshfeld_moment_μB": 0.68, "highest_filled_level": {"over_the_film's_valence_edge_eV": 0.35, "share_on_the_guest": 0.53}, "lowest_empty_level": {"over_the_film's_valence_edge_eV": 1.63, "share_on_the_guest": 0.53}, "film's_strain_energy_eV": 1.81, "atoms_within_3.6_Å_of_the_guest_xyz": "N 1.43 -0.99 -1.14; B -0.05 -2.07 0.78; B 1.68 -0.20 -2.31; B 1.53 -2.38 -1.04; N 0.77 -2.98 0.03; N -1.89 -0.30 2.52; B -0.91 -1.31 2.82; N -0.74 -2.50 1.94; B -1.55 1.09 2.71; N 2.58 0.94 -2.14; N 3.19 0.09 1.43; N 0.80 -0.33 -3.44"}, "highest_top": {"distance_from_the_lowest_site_Å": 6.5, "film's_bonds_changed_since_then": {"broken": {"B–N": 3}, "made": {"B–N": 5}}, "neighbours_Å": "N 2.24, B 2.29, B 2.45, B 2.62", "guest's_Bader_charge_e": 0.65, "cell's_moment_μB": 1.0, "guest's_Hirshfeld_moment_μB": 0.48, "film's_strain_energy_eV": 2.92, "atoms_within_3.6_Å_of_the_guest_xyz": "N 1.16 1.63 -1.02; B -1.53 1.63 -0.48; B 0.59 2.37 0.14; B 0.40 1.22 -2.26; B -1.17 -2.32 -0.39; N -0.80 -1.99 -1.81; B -0.16 -1.19 2.61; B -2.44 -0.88 1.25; N -0.81 2.78 0.10; N 0.73 -0.12 -2.85; B 0.43 -1.53 -2.50; N -2.50 -1.87 0.12; N 1.40 2.49 1.29; N -1.61 -1.13 2.46; N -2.93 0.44 1.07; N 0.40 0.03 3.13; N -0.29 -3.27 0.30; B 2.62 1.70 -1.07; N 0.76 -2.29 2.39; N -2.40 1.82 -1.64"}, "hops": [{"top_eV": 4.3, "neighbours_at_the_top_Å": "N 2.13, N 2.27, B 2.33", "next_site_eV": 3.55, "neighbours_there_Å": "N 2.17, B 2.25, N 2.59, B 2.67", "guest_moves_Å": 2.8, "film's_largest_move_Å": 1.3, "lesser_sites_passed": 3}, {"top_eV": 4.77, "neighbours_at_the_top_Å": "N 2.11, B 2.35, N 2.43, N 2.63", "next_site_eV": 4.11, "neighbours_there_Å": "N 2.04, N 2.21, N 2.43, N 2.66, B 2.74", "guest_moves_Å": 1.0, "film's_largest_move_Å": 1.3, "lesser_sites_passed": 1}, {"top_eV": 4.5, "neighbours_at_the_top_Å": "N 2.08, N 2.27, N 2.42, B 2.63, N 2.66", "next_site_eV": 3.64, "neighbours_there_Å": "N 2.07, N 2.25, B 2.55, N 2.63", "guest_moves_Å": 0.2, "film's_largest_move_Å": 1.2, "lesser_sites_passed": 1}, {"top_eV": 4.68, "neighbours_at_the_top_Å": "N 2.10, B 2.52, N 2.59, B 2.61, B 2.63", "next_site_eV": 4.28, "neighbours_there_Å": "N 2.18, B 2.33, B 2.62, B 2.70, B 2.75", "guest_moves_Å": 2.6, "film's_largest_move_Å": 0.6, "lesser_sites_passed": 1}, {"top_eV": 4.79, "neighbours_at_the_top_Å": "N 2.24, B 2.29, B 2.45, B 2.62", "next_site_eV": 3.28, "neighbours_there_Å": "N 2.46, B 2.63, N 2.67, B 2.73", "guest_moves_Å": 2.4, "film's_largest_move_Å": 1.6, "lesser_sites_passed": 1}, {"top_eV": 3.86, "neighbours_at_the_top_Å": "N 2.50, B 2.60", "next_site_eV": 2.68, "neighbours_there_Å": "N 2.18, B 2.25, B 2.71", "guest_moves_Å": 3.1, "film's_largest_move_Å": 1.0, "lesser_sites_passed": 3}], "film's_bonds_changed_at_the_end": {"broken": {"B–N": 2}, "made": {"B–N": 3}}, "lasting_change_in_the_film_eV": 0.24}}, "cell 2": {"search": "5 paths that a learned potential proposed, 214 pulls (31 of them drawing together atoms of the film that had lost a bond) and 8 bands met 114 sites and 18 converged saddles, in 15,994 force calls, of which the last 7,301 gained little or nothing.", "r²SCAN": {"lowest_site": {"film's_bonds_changed": {"broken": {"B–N": 4}, "made": {"B–N": 4}}, "neighbours_Å": "N 2.14, B 2.30", "guest's_Bader_charge_e": 0.76, "cell's_moment_μB": 1.0, "guest's_Hirshfeld_moment_μB": 0.61, "highest_filled_level": {"over_the_film's_valence_edge_eV": 0.61, "share_on_the_guest": 0.49}, "lowest_empty_level": {"over_the_film's_valence_edge_eV": 1.93, "share_on_the_guest": 0.46}, "film's_strain_energy_eV": 0.26, "atoms_within_3.6_Å_of_the_guest_xyz": "N -1.08 1.27 -1.34; B 0.31 2.00 1.09; N 1.07 -1.88 1.74; B -2.47 1.04 -1.05; N 1.50 2.57 0.52; B 2.26 1.97 -0.57; B -2.68 0.23 1.53; B 2.75 -0.09 -1.42; N -3.06 0.56 0.16; N 3.12 0.85 -0.35; N -0.44 -2.55 -2.02; B 0.37 -1.49 2.93; B -0.94 2.62 -1.79; N -1.06 -1.25 2.91; N -2.01 1.03 2.51; B 0.45 -3.22 -1.04; N -0.63 2.89 1.78; B -1.17 0.20 3.28; N 2.99 -1.46 -1.33"}, "highest_top": {"distance_from_the_lowest_site_Å": 3.6, "film's_bonds_changed_since_then": {"made": {"B–N": 3}}, "neighbours_Å": "N 2.27, N 2.31, B 2.33, B 2.39", "guest's_Bader_charge_e": 0.5, "cell's_moment_μB": 1.0, "guest's_Hirshfeld_moment_μB": 0.52, "highest_filled_level": {"over_the_film's_valence_edge_eV": 1.43, "share_on_the_guest": 0.42}, "film's_strain_energy_eV": -0.62, "atoms_within_3.6_Å_of_the_guest_xyz": "N -1.31 0.55 1.77; N -0.38 -0.55 -2.21; B 1.01 1.76 1.14; B -0.04 -1.87 -1.50; B -0.14 -0.01 2.49; N 1.18 0.59 2.27; B 0.79 0.34 -2.48; B -1.26 1.97 1.52; N 1.01 1.73 -2.18; B -1.50 -2.55 0.28; B -2.58 -0.22 1.53; N 1.98 2.29 0.11; N 1.38 -2.31 -1.46; B -1.80 -0.31 -2.47; N -2.52 -1.66 0.81; N -1.14 -2.69 -1.13; N 0.00 2.67 1.72; B 2.10 2.20 -1.30; N -0.59 -1.10 3.26"}, "hops": [{"top_eV": 4.41, "neighbours_at_the_top_Å": "N 2.27, N 2.31, B 2.33, B 2.39", "next_site_eV": 2.37, "neighbours_there_Å": "N 2.27, N 2.46, B 2.49, B 2.55", "guest_moves_Å": 6.6, "film's_largest_move_Å": 0.8, "lesser_sites_passed": 3}, {"top_eV": 2.96, "neighbours_at_the_top_Å": "N 2.33, N 2.37, B 2.50, B 2.50, B 2.66", "next_site_eV": 2.24, "neighbours_there_Å": "N 2.34, N 2.34, B 2.42, B 2.44", "guest_moves_Å": 2.2, "film's_largest_move_Å": 0.5}, {"top_eV": 2.63, "neighbours_at_the_top_Å": "B 2.25, N 2.27, N 2.38, B 2.76", "next_site_eV": 1.78, "neighbours_there_Å": "N 2.35, N 2.37, B 2.44, B 2.46, B 2.46", "guest_moves_Å": 2.6, "film's_largest_move_Å": 0.4}], "film's_bonds_changed_at_the_end": {"made": {"B–N": 1}}, "lasting_change_in_the_film_eV": 0.0}}, "cell 3": {"search": "14 paths that a learned potential proposed, 1100 pulls (182 of them drawing together atoms of the film that had lost a bond) and 15 bands met 376 sites and 58 converged saddles, in 59,575 force calls, of which the last 14,360 gained little or nothing. It had gone on from a lower site that was found after it first ended.", "r²SCAN": {"lowest_site": {"film's_bonds_changed": {"broken": {"B–N": 7}, "made": {"B–N": 10, "B–B": 1}}, "neighbours_Å": "N 2.04, N 2.43", "guest's_Bader_charge_e": 1.13, "cell's_moment_μB": 1.0, "guest's_Hirshfeld_moment_μB": 0.71, "lowest_empty_level": {"over_the_film's_valence_edge_eV": 1.1, "share_on_the_guest": 0.59}, "film's_strain_energy_eV": -1.11, "atoms_within_3.6_Å_of_the_guest_xyz": "N -0.15 1.54 -1.33; N 0.00 -0.61 -2.35; N 0.90 -2.54 0.30; B -0.44 0.81 -2.56; B -0.47 -3.00 0.50; B 1.47 -0.73 -2.61; N 2.24 -1.43 -1.66; B 1.78 -2.58 -0.86; B 0.61 2.65 -1.78; N -1.45 -3.02 -0.56; B 1.91 -2.58 1.43"}, "highest_top": {"distance_from_the_lowest_site_Å": 10.8, "film's_bonds_changed_since_then": {"broken": {"B–N": 2, "B–B": 1}, "made": {"B–B": 1, "B–N": 2}}, "neighbours_Å": "N 2.19, N 2.54, N 2.59, B 2.60, N 2.60, N 2.68", "guest's_Bader_charge_e": 1.14, "cell's_moment_μB": 1.0, "guest's_Hirshfeld_moment_μB": 0.53, "lowest_empty_level": {"over_the_film's_valence_edge_eV": 0.71, "share_on_the_guest": 0.43}, "film's_strain_energy_eV": 0.95, "atoms_within_3.6_Å_of_the_guest_xyz": "N 0.80 -2.02 0.23; N 0.87 1.00 -2.16; N -0.65 0.08 2.50; B -1.86 -0.27 1.80; N 2.53 0.25 -0.58; N -2.37 0.79 0.98; B 0.51 -2.45 -1.11; B 2.04 1.39 -1.34; B -0.12 1.43 2.45; B 0.93 -0.40 -2.67; B 2.50 -1.22 -0.83; B -1.76 2.16 1.02; N 1.64 -1.69 -2.01; B 0.78 -2.93 1.42; N -0.87 2.53 2.02; N -2.29 -1.65 1.94; B 3.41 -0.15 0.51; B -0.13 1.97 -2.91; N 1.19 1.69 2.89; B -1.71 -2.83 1.32; N -1.90 3.01 -0.10; B -0.74 3.37 -0.92"}, "hops": [{"top_eV": 3.32, "top_is": "the highest point of a pull or a band, as no saddle converged", "neighbours_at_the_top_Å": "N 2.22", "next_site_eV": 1.19, "neighbours_there_Å": "B 2.23, N 2.39", "guest_moves_Å": 2.4, "film's_largest_move_Å": 1.6, "lesser_sites_passed": 4}, {"top_eV": 1.53, "top_is": "the highest point of a pull or a band, as no saddle converged", "neighbours_at_the_top_Å": "B 2.24", "next_site_eV": 1.36, "neighbours_there_Å": "N 2.31, B 2.38", "guest_moves_Å": 1.5, "film's_largest_move_Å": 0.3}, {"top_eV": 2.48, "top_is": "the highest point of a pull or a band, as no saddle converged", "neighbours_at_the_top_Å": "N 2.30, B 2.47", "next_site_eV": 1.43, "neighbours_there_Å": "N 2.25, N 2.34, B 2.44, N 2.64, N 2.67", "guest_moves_Å": 1.8, "film's_largest_move_Å": 0.8}, {"top_eV": 2.92, "top_is": "the highest point of a pull or a band, as no saddle converged", "neighbours_at_the_top_Å": "N 2.29, N 2.49", "next_site_eV": 2.39, "neighbours_there_Å": "N 2.18, N 2.37", "guest_moves_Å": 4.4, "film's_largest_move_Å": 0.2, "lesser_sites_passed": 1}, {"top_eV": 3.56, "neighbours_at_the_top_Å": "N 2.33, N 2.40, N 2.47", "next_site_eV": 3.09, "neighbours_there_Å": "N 2.15, N 2.24, B 2.76", "guest_moves_Å": 1.8, "film's_largest_move_Å": 0.9}, {"neighbours_at_the_top_Å": "N 2.19, N 2.54, N 2.59, B 2.60, N 2.60, N 2.68", "next_site_eV": 3.72, "neighbours_there_Å": "N 2.28, N 2.28, N 2.59, B 2.66", "guest_moves_Å": 2.8, "film's_largest_move_Å": 1.0}], "film's_bonds_changed_at_the_end": {"broken": {"B–N": 1, "B–B": 1}, "made": {"B–B": 1, "B–N": 2}}, "lasting_change_in_the_film_eV": 2.31}}}, "doubts": ["Some of these results are doubtful; see the notes after them."], "notes_on_the_results": {"doubts": ["At the lowest site in cell 1, the guest binds to or undoes a flaw of the cell's own (B with 4 bonds), which may hold some of the charge, and may be rarer in a real film.", "In cell 1 the guest leaves the film damaged, so a lower way probably exists, which may be a collective one.", "In cell 3 the guest leaves the film damaged, so a lower way probably exists, which may be a collective one."]}, "run_times": ["further relaxations at one charge, in r²SCAN at the searches' cutoff, in our DFT code, 3 runs (133 atoms): 92 to 106 s each on one H100.", "a stretch of the search for hops, in r²SCAN at the searches' cutoff, in our DFT code, 10 runs (133 atoms): 94 to 4,242 s each on one H100.", "searches for saddles and their ends with a learned potential, and not DFT, 8 runs (133 atoms): 72 to 371 s each on one shared H100.", "saddles from proposed paths, in r²SCAN at the searches' cutoff, in our DFT code, 4 runs (133 atoms): 310 to 467 s each on one H100.", "single points in r²SCAN, with the search for lower states, in our DFT code, 12 runs (132 to 133 atoms): 67 to 1,310 s each on 8 vCPUs (AMD EPYC, AMD EPYC 9755, Intel Xeon).", "single points in r²SCAN, then r²SCAN+rVV10, then PBEsol, with the search for lower states, in our DFT code, 7 runs (133 atoms): 134 to 575 s each on 8 vCPUs (AMD EPYC 9755, Intel Xeon).", "single points in HSE06, then DD-PBE0, with the search for lower states, in our DFT code, 7 runs (133 atoms): 19 to 39 s each on one H100.", "relaxations of the film with the guest taken out, in r²SCAN at the searches' cutoff, in our DFT code, 4 runs (132 atoms): 294 to 480 s each on 4 vCPUs (AMD EPYC 9755)."]}